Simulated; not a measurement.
{"formula": "AgCuS", "space_group": "Cmcm", "property": "point defect", "of": {"defect": "interstitial Ag"}, "method": {"name": "r²SCAN supercell at one k-point, searched from several starting structures in PBEsol, corrected for its size, and set against HSE06's band edges", "program": "VASP 6.6.1, with our DFT code for the band edges and the permittivity, and pydefect 0.10.1 for the correction"}, "notes": ["Charges from +3 to −1 were calculated, in a supercell of 48 atoms whose images lie 10.4 Å apart. There, at one mean-value k-point, away from Γ, VASP relaxed nine defect structures with PBEsol, and then, with r²SCAN, the best at each charge that the defect held. A relaxation stops, often at its first step in the second functional, once it is predicted to gain under 4 meV more in the first or 8 meV in the second, and that gain is counted. One that runs out of steps may have up to 50 meV left. The size correction (after Kumagai and Oba) uses a static permittivity of 11.0 to 13.0 by axis, from our DFT code's perturbation theory with r²SCAN. That functional gives this crystal a direct gap of only 0.43 eV, so the permittivity is a rough one, from a coarse k-mesh that avoids the points of high symmetry.", "Only its likeliest places were calculated, so a lower one may have been missed. Only the nearest neighbours are listed, so longer bonds may be left out.", "The remaining notes are on the crystal's structure and ground state.", "r²SCAN puts Cu's and Ag's filled d levels too high, so such a compound's gap is typically 0.6 to 1.1 eV too narrow, and can close."], "caution": "Some of these results are doubtful; see the notes after them.", "structure": {"cell": {"a": 3.93, "b": 6.767, "c": 8.273}, "sites": [["Ag", "4a", 0, 0, 0], ["Cu", "4c", 0, 0.4708, 0.25], ["S", "4c", 0, 0.8072, 0.25]], "relaxed_in": "r²SCAN", "starting_structure": "a measured one from the Crystallography Open Database"}, "values": {"stable_charges": null, "transition_levels": null, "formation_energy_with_fermi_level_at_valence_band_top_eV": null, "formation_energy_with_fermi_level_in_mid_gap_eV": null}, "ground_state": {"method": "r²SCAN", "program": "our DFT code", "energy_above_hull_meV_per_atom": 17, "magnetic_order": "none"}, "notes_on_the_results": {"notes": ["The band edges are HSE06's, by our DFT code, 1.0 eV apart. Aligned by the mean electrostatic potential, HSE06's valence-band top lies 0.65 eV below r²SCAN's, and its conduction-band bottom 0.04 eV below r²SCAN's, whose gap is 0.42 eV with the supercell's settings. Unless it is said below, a deep level stays put while those edges move, so its depth changes by that edge's shift.", "The defect's levels aren't settled, since at a charge of +3, +1, 0 and −1 the whole cell rearranged. Started from the same rearrangement, the perfect supercell gains nothing that matters in PBEsol, so the rearrangement is the defect's own, and reaches too far for this cell.", "The study goes on without counting those runs of the defect, so none of the numbers below is settled. That leaves no calculated state at a charge of +3, 0 and −1, though one there may be stable. It may lie far lower, so any formation energy below may be far too high, and any charge beyond those that were calculated is a guess. As the Fermi level rises through the gap, the defect's charge goes from +1 to 0. (+1/0) isn't settled: at a charge of 0, a state that holds its electron may be missing. It isn't known whether the defect can turn negative.", "At a charge of +1, it has 3 S at 2.45 to 2.76 Å, 1 Cu at 2.62 Å and 2 Ag at 2.74 to 2.99 Å, and one Ag atom has moved 1.2 Å away from it.", "Formation energy, not settled: 1.08 eV with the Fermi level in mid-gap (0.57 eV at the valence-band top and 1.40 eV or less at the conduction-band bottom), under the conditions of growth that favour the defect most, with a chemical potential, counted from the element at 0 K, of 0.00 eV for Ag, in equilibrium with elemental Ag. These energies put the crystal 17 meV per atom above its competing phases of other formulas, which is within the functional's error, so it is taken as level with them, which narrows the chemical potentials' range or fixes them.", "At a charge of +3, +1, 0 and −1 at least one starting structure didn't settle, or rearranged the whole cell, and is left out. Where Ag has a partly filled d or f shell, its levels are less sure, since r²SCAN misplaces such a shell.", "These further numbers aren't settled. States at a charge of +1, 0 and −1 aren't counted, since the whole cell rearranged. If they are counted, then by r²SCAN's own states, at +1, 0 and −1, (+1/0) lies 0.06 eV inside the conduction band, the charge is +1 throughout the gap, the uncounted state at a charge of 0 misses being stable by 0.06 eV and the uncounted state at a charge of −1 misses being stable by 0.05 eV. A carrier in a wide orbital is counted from its band edge there, and moves with it from r²SCAN to HSE06. The energy of so spread an electron depends on the cell. At its one k-point, the perfect crystal's lowest empty level lies 0.34 eV above the conduction-band bottom. The formation energy in mid-gap is then 0.93 eV, under the conditions of growth that favour the defect most.", "Another form of this crystal is 1 meV per atom lower, so this one may be unstable to a distortion that this supercell can't hold.", "The remaining notes are on the crystal's structure and ground state.", "The crystal's relaxation began in space group Cmc2_1 with 6 atoms in the primitive cell, and ended within 0.03 Å of the higher symmetry of space group Cmcm."], "on_the_method": {"known_error": "This sort of defect wasn't checked systematically, but donors' levels deeper than 0.1 eV were 0.4 eV from measured ones on average, and anion vacancies' 0.6 eV; formation energies were 0.5 eV off for Schottky and Frenkel pairs, nearly all in halides, and a like calculation of neutral oxygen vacancies was 0.8 eV off."}}, "run_times": {"this_property": ["Our DFT code, r²SCAN single point, 2 runs (6 atoms): 13 s (108 k-points) and 27 s (384 k-points) on 4 vCPUs (Intel Xeon).", "Our DFT code, HSE06 single point with band energies (6 atoms, 144 k-points, bands at 4 k-points): 51 s on 16 vCPUs (Intel Xeon).", "Our DFT code, r²SCAN single point with band energies (6 atoms, 180 k-points, bands at 4 k-points): 16 s on 4 vCPUs (Intel Xeon).", "Our DFT code, r²SCAN DFPT permittivity and Born charges with their ground state (6 atoms, 108 k-points): 10 min on 4 vCPUs (Intel Xeon).", "Our DFT code, r²SCAN DFPT Γ-point phonons with their ground state (6 atoms, 108 k-points): 4.6 min on 16 vCPUs (Intel Xeon).", "pydefect, finite-size charge corrections, 11 runs: 2 to 3 s each on 4 vCPUs (AMD EPYC), summing to 28 s.", "Its runs, timed or not, include those on the perfect crystal, and any on an element, but not those behind its hull of competing phases."]}}